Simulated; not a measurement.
{"formula": "CdBeTe2", "space_group": "Cm", "property": "relaxed structure and formation energy", "method": {"name": "r²SCAN+rVV10", "program": "dft", "known_error": "On compounds with a large volume per atom in our tests, it missed measured formation enthalpies by 0.06 eV per atom and volumes by 1.7% on average. Its competing phases and elements may have used one too. Put on one zero, their energies agreed within 0.13 meV per atom in nine of ten, but about one magnetic run in fifty ended in another state."}, "notes": ["A learned potential took the relaxation's first steps, and DFT finished it. No distortion of lower symmetry was looked for, except any that an order of spins or orbitals brings, so the crystal may be unstable against one.", "The values with spin–orbit coupling rest on a further run, with no atom moved. All the others leave it out.", "The hull is built from a list of measured and predicted phases of these elements, in the same method. Most of those were relaxed by a learned potential and then loosely by DFT, which in a few left the potential's cell as it was.", "A label such as Cd1 counts that element's sites, in the structure's order.", "The formation energy is relative to hcp Cd, hcp Be and trigonal Te.", "The gap in r²SCAN+rVV10 is typically 20 to 30% too narrow, by our tests.", "With spin–orbit coupling a gap in r²SCAN+rVV10 is usually too narrow, so it needn't be nearer the real one than the gap without."], "values": {"formation_energy_eV_per_atom": -0.451, "energy_above_hull_meV_per_atom": 38, "cohesive_energy_eV_per_atom": 3.01, "band_gap_eV": 2.1, "gap_is_direct": true, "least_direct_gap_eV": 2.1, "density_g_per_cm3": 5.61, "volume_Å3_per_atom": 27.88, "magnetic_order": "none", "formation_energy_with_spin_orbit_eV_per_atom": -0.441, "band_gap_with_spin_orbit_eV": 1.9, "least_direct_gap_with_spin_orbit_eV": 1.9, "dimensions_of_bonding": 3, "is_polar": true, "nearest_neighbours_Å": {"Be–Te": 2.43, "Cd–Te": 2.79}, "neighbours": {"Cd1 and Cd2": "4 Te at 2.79 to 2.81 Å [CdTe₄ tetrahedron, angles 98 to 117°]", "Be1 and Be2": "4 Te at 2.43 to 2.51 Å [BeTe₄ tetrahedron, angles 106 to 116°]", "Te1 and Te3": "2 Be at 2.45 to 2.50 Å (116 to 121° apart) and 2 Cd at 2.80 to 2.81 Å", "Te2": "1 Be at 2.43 Å and 3 Cd (2 at 2.79 and 1 at 2.80 Å)", "Te4": "3 Be (1 at 2.46 and 2 at 2.51 Å) and 1 Cd at 2.81 Å"}, "lowest_mixture_of_other_formulas": [{"formula": "BeTe", "space_group": "F-43m", "share_of_atoms": 0.5, "formation_energy_eV_per_atom": -0.461, "structure_is_from": "the Materials Project"}, {"formula": "CdTe", "space_group": "F-43m", "share_of_atoms": 0.5, "formation_energy_eV_per_atom": -0.517, "structure_is_from": "the Materials Project"}], "energy_above_that_mixture_meV_per_atom": 38}, "structure": {"cell": {"a": 14.109, "b": 4.234, "c": 7.558, "beta": 98.94}, "sites": [["Cd", "2a", 0, 0, 0], ["Cd", "2a", 0.2404, 0, 0.7276], ["Be", "2a", 0.4896, 0, 0.4739], ["Be", "2a", 0.7484, 0, 0.2456], ["Te", "2a", 0.2011, 0, 0.0803], ["Te", "2a", 0.4409, 0, 0.7684], ["Te", "2a", 0.665, 0, 0.5077], ["Te", "2a", 0.9244, 0, 0.3226]], "relaxed_in": "r²SCAN+rVV10", "before_relaxation": {"source": "a calculated one from the Alexandria database", "space_group": "Cm", "cell": {"a": 14.249, "b": 4.274, "c": 7.629, "beta": 98.89}, "sites": [["Cd", "2a", 0, 0, 0], ["Cd", "2a", 0.24, 0, 0.7277], ["Be", "2a", 0.4889, 0, 0.4736], ["Be", "2a", 0.748, 0, 0.2468], ["Te", "2a", 0.2014, 0, 0.0828], ["Te", "2a", 0.4407, 0, 0.767], ["Te", "2a", 0.6638, 0, 0.5065], ["Te", "2a", 0.9236, 0, 0.3238]]}}, "notes_on_the_results": {"notes": ["Through its 4 Te, each Cd shares corners with 5 Cd (Cd–Te–Cd 98 to 106°) and 7 Be. Through its 4 Te, each Be shares corners with 7 Cd and 5 Be (Be–Te–Be 113 to 121°).", "Another structure of this formula, one built by analogy in space group I-42d, lies 20 meV per atom below the crystal. That structure has a formation energy of −0.471 eV per atom and 27.7 Å³ per atom, and is listed with 8 atoms in its primitive cell. On its own mesh of k-points, that structure's gap is 2.4 eV in r²SCAN+rVV10.", "No moments survive from a start with parallel spins.", "The band gap is direct, at Γ."]}, "run_times": {"relaxation_and_ground_state": ["The learned potential PET-MAD, first guess at the structure, which DFT may not use (8 atoms): 11 s on 4 vCPUs (Intel Xeon).", "r²SCAN+rVV10 single point, 3 runs (8 atoms): from 8 s (30 k-points) to 27 s (200 k-points) on 4 vCPUs (AMD EPYC), summing to 55 s.", "r²SCAN+rVV10 relaxation (8 atoms, 48 k-points, 4 steps): 20 s on 4 vCPUs (AMD EPYC).", "r²SCAN+rVV10 single point with band energies (8 atoms, 48 k-points, bands at 97 k-points): 11 s on 16 vCPUs (AMD EPYC).", "r²SCAN+rVV10 single point with band energies, 2 runs (8 atoms, 48 k-points): 13 s (bands at 15 k-points) and 18 s (bands at 27 k-points) on 4 vCPUs (AMD EPYC).", "r²SCAN+rVV10+SOC single point with band energies, 2 runs (8 atoms, 30 k-points): 13 s (bands at 10 k-points) and 24 s (with a search for the band edges over many further k-points) on 16 vCPUs (AMD EPYC).", "Together these used 21 vCPU-minutes."]}}